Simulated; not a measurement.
{"property": "capture of carriers at a defect's level", "host": "crystalline InGaZnO₄, with Ga and Zn ordered in rows", "formula": "InGaZnO4", "space_group": "P2/m", "defect": "Os on a site of Ga", "symbol": "Os_Ga", "level": "(+3/+2)", "series": ["Capture at the levels of Os_Ga in crystalline InGaZnO₄, with Ga and Zn ordered in rows", "Capture at the (+3/+2) level of Os_Ga in crystalline InGaZnO₄, with Ga and Zn ordered in rows, alone and with a neighbouring defect", "Capture at the (+3/+2) level of defects on a site of Ga in crystalline InGaZnO₄, with Ga and Zn ordered in rows", "Capture at the (+3/+2) level of Os on a cation's site, in several hosts"], "method": "Every value is calculated by DFT, and not measured, in our plane-wave PAW DFT code. Each is under its method's name: the screened hybrid HSE06; DD-r²SCAN, which is r²SCAN with a share of 1/ε∞ = 0.247 of unscreened exact exchange; the middle-range hybrid HISS; or plain r²SCAN, whose gap is too narrow. The cell has 168 sites, on r²SCAN's lattice, with one mean-value k-point and smooth cutoffs centred on 510 eV (HSE06 and HISS) and 540 eV (DD-r²SCAN and r²SCAN). Each charge's start came from a search of many sites, shapes and spins in r²SCAN and HSE06. HSE06 relaxed those starts. To find two states that a downhill path joins, one charge's structure is then given the other charge and relaxed. Each method relaxed both states at those spins, and followed each along the line through the minima, with closed shells kept unpolarised. Lower electronic states were searched for at both minima's structures, and not at the other points. The points take a looser SCF tolerance than the default, which moved a test's energy by under 0.2 meV. Where the carrier leaves its orbital on the defect, the difference of the two curves is extended as a straight line. Levels have Kumagai and Oba's correction (Phys. Rev. B 89, 195205), and count from that method's own band edges. The ions beyond the cell are added, as a second vibration that a point charge displaces, to the relaxation energies, Huang–Rhys factors, light, barriers and cross-sections. Cross-sections follow Alkauskas, Yan and Van de Walle (Phys. Rev. B 90, 075202), on each method's anharmonic curves. All take HSE06's electron–phonon coupling with the bands within 26 meV of the edge, uncorrected for the cell's charge, and a point charge's Sommerfeld factor at HSE06's harmonic mean mass. That analysis is by our own code. There is no spin–orbit coupling, dispersion term, vibrational entropy or narrowing of the gap by vibrations.", "lab_check": {"result": "This kind missed most of the marks that were set before it was compared with measurements. Only its levels passed. The figures are HSE06's, mostly for Si, Ge and GaN, and no gate oxide or silicon nitride was checked.", "levels": "Passed in HSE06 and DD-r²SCAN, and missed in the other two. 55 of 57 were found, and missed by 0.13 eV on average (10% of the gap), and by up to 0.67. DD-r²SCAN's missed by 0.13, HISS's by 0.18 and r²SCAN's by 0.28. Differences within a host missed by 0.14 eV, which is 90% of their mean size, though those over 0.2 eV had the right sign in 93% of pairs. The only three in oxides (Ga₂O₃ and ZnO) were all about 0.4 eV too shallow (34 to 71% of their depth). HSE06's gaps of GaN and AlN are 8% too narrow, and the other hybrids' 5 to 16% too wide. Oxides' gaps may be further off.", "relaxation_energies": "Missed. 20 were too large by 0.17 eV on average (53% of the measured mean), as an offset and not a factor, and the other hybrids' were larger still. In GaN about 0.07 eV of that comes from how the measured ones are defined. Changes within a host were good to 28%, and those over 0.1 eV had the right sign in 96% of pairs. Ten phonon energies were 37% too low, largely as they leave out the ions beyond the cell.", "light": "Missed. All 16 energies were too low, by 0.45 eV on average (17%; DD-r²SCAN's missed by 12% and HISS's by 11%) and by up to 1.3 in ZnO, though changes over 0.2 eV within a host all had the right sign. Ten widths in GaN were within 11% on average, but their order was unreliable.", "cross_sections": "Missed badly. 30 of 44 got a value. The 16 that release under three times their relaxation energy were off by a median factor of 10, and by up to 10⁵. The other 14 were off by a median factor of about 6,000, and by up to 10¹⁰ or more, nearly all too low, as were all 7 at attractive centres.", "barriers": "Missed. The cross-sections' own had a value for only 11, which missed by 0.02 eV on average, or as much as their size. Of the 16 classical barriers on the curves, 8 were under 0.1 eV, and the rest were 0.12 to 2.3 eV. So a high barrier or a small cross-section here doesn't show that the real capture is slow."}, "known_error": "A random sample, of 69 levels of 25 defects, was repeated in HSE06 in a cell about twice as large, at one k-point. In gaps over 2 eV the levels moved by 0.3% of the gap on average, the relaxation energies by 1.5% of their mean and the barriers by 5% of theirs. In narrower gaps those were 1.3%, 7% and 27%, the last mostly in a few cases. Cross-sections typically moved under twofold, but at worst by over 10⁵ (in Ge). By the later, fuller set of those repeats, about one in nine distances between the minima, and one in seven Huang–Rhys factors, moved by 10% or more. Searching 26 crossings in all coordinates changed their barriers by about 20% of their mean, and lowered 5 by over 0.1 eV. In a small cell, VASP's HSE06 repeated 172 sums of the two relaxation energies to 0.3% of their mean in the wider gaps, and to 0.5% in the narrower. In one more it ended in another electronic state, and was 55% higher. A barrier that rests on an extended curve is rough. Searching 47 defects again, with three times the random moves, found a state that was over 0.1 eV lower at 5 of their 154 stable charges (3%), all in oxides.", "definitions": "Q is the mass-weighted distance along the straight line from the higher charge's minimum (x = 0) to the lower's (x = 1). A charge's relaxation energy is its energy at the other's structure above its own minimum. Its phonon energy is from the cell's curvature along Q about that minimum, and its Huang–Rhys factor counts the phonons in its relaxation. A barrier on the curves is the least classical energy at which the two states meet, with the carrier at its band's edge. Tunnelling or a crossing off the line can make a real activation energy far lower, and a repulsive centre's field adds to it. Marcus's is (released − λ)²/4λ, for the mean relaxation energy λ, where the two are within twofold. A capture is inverted if it releases more than the final charge's relaxation energy. Light's energies are vertical ones, between the level and that band's edge. They're given where they lie in the gap and both charges keep the carrier on the defect, and don't show that it glows. A width is at half height, for a Gaussian. It takes one vibration along the line for all those in the cell, and so is narrower than they would give wherever soft and stiff ones both take part. A cross-section is for direct capture by many phonons alone, into one final structure, and is the coefficient over √(3kT/m), with the density-of-states mass. It leaves out capture through excited or hydrogen-like states, other vibrations, Auger capture and light, so a real one can be far larger. The carrier is taken to be in its band, though many oxides trap holes by themselves. A host's atom between the sites, with an empty site beside it, has sometimes just swung aside by about 1 Å, with its bonds whole. A small v is a vacancy.", "notes_with_values_in_HSE06_unless_they_name_another_method": ["Some of these results are doubtful; see the notes after them."], "band_gap_eV": {"HSE06": 3.02, "DD-r²SCAN": 4.08, "HISS": 4.04, "r²SCAN": 1.79}, "level_above_valence_band_eV": {"HSE06": 1.07, "DD-r²SCAN": 1.58, "HISS": 1.4, "r²SCAN": 0.39}, "distance_between_the_minima_u½Å": {"HSE06": 2.49, "DD-r²SCAN": 2.44, "HISS": 2.37, "r²SCAN": 2.51}, "longest_move_of_an_atom_Å": {"HSE06": 0.21, "DD-r²SCAN": 0.2, "HISS": 0.18, "r²SCAN": 0.22}, "part_of_each_relaxation_energy_from_ions_beyond_the_cell_eV": 0.26, "states": [{"charge": 3, "net_spin_μB": 2, "structure_in_HSE06": "One Os lies on a 5-fold site of Ga, with 5 O at 1.76 to 2.06 Å.", "relaxation_energy_eV": {"HSE06": 0.94, "DD-r²SCAN": 0.99, "HISS": 1.03, "r²SCAN": 0.82}, "phonon_energy_meV": {"HSE06": 31, "DD-r²SCAN": 32, "HISS": 34, "r²SCAN": 28}, "Huang_Rhys_factor": {"HSE06": 26.0, "DD-r²SCAN": 26.0, "HISS": 26.0, "r²SCAN": 24.0}}, {"charge": 2, "net_spin_μB": 1, "structure_in_HSE06": "One Os lies on a 5-fold site of Ga, with 5 O at 1.82 to 2.06 Å.", "relaxation_energy_eV": {"HSE06": 0.94, "DD-r²SCAN": 0.98, "HISS": 1.03, "r²SCAN": 0.84}, "phonon_energy_meV": {"HSE06": 31, "DD-r²SCAN": 33, "HISS": 35, "r²SCAN": 29}, "Huang_Rhys_factor": {"HSE06": 26.0, "DD-r²SCAN": 26.0, "HISS": 26.0, "r²SCAN": 24.0}}], "electron_capture": {"reaction": "Os_Ga(+3) + e⁻ → Os_Ga(+2)", "centre": "attractive", "energy_released_eV": {"HSE06": 1.95, "DD-r²SCAN": 2.5, "HISS": 2.64, "r²SCAN": 1.41}, "barrier_rests_on_an_extended_curve_in": "HSE06, DD-r²SCAN, HISS and r²SCAN", "barrier_on_the_curves_eV": {"r²SCAN": 0.09}, "Marcus's_barrier_eV": {"HSE06": 0.27, "DD-r²SCAN": 0.58, "HISS": 0.63, "r²SCAN": 0.1}, "emitted_light_eV": {"HSE06": 1.0, "DD-r²SCAN": 1.52, "HISS": 1.61, "r²SCAN": 0.56}, "absorbed_light_that_frees_the_carrier_eV": {"HSE06": 2.89, "DD-r²SCAN": 3.49, "HISS": 3.67}, "doubts_on_the_cross_section": "An attractive centre often captures much faster through its hydrogen-like states.", "direct_multiphonon_cross_section_at_300_K_cm²": {"HSE06": 6.3e-18, "DD-r²SCAN": 5.8e-21, "HISS": 2e-21, "r²SCAN": 4.3e-16}, "its_range_among_the_hybrids_in_decades": 3.5, "in_HSE06": {"coupling_eV_per_u½Å": 0.0048, "coupling_taken_at": "Os_Ga(+2)", "Sommerfeld_factor_at_300_K": 21.0, "coefficient_at_300_K_cm³_per_s": 1.5e-10, "cross_section_cm²": {"150 K": 2.2e-18, "450 K": 1.7e-17}, "its_activation_energy_near_300_K_eV": 0.06}}, "hole_capture": {"reaction": "Os_Ga(+2) + h⁺ → Os_Ga(+3)", "centre": "repulsive", "energy_released_eV": {"HSE06": 1.07, "DD-r²SCAN": 1.58, "HISS": 1.4, "r²SCAN": 0.39}, "barrier_on_the_curves_eV": {"HSE06": 0.0, "HISS": 0.04, "r²SCAN": 0.06}, "Marcus's_barrier_eV": {"HSE06": 0.0, "DD-r²SCAN": 0.09, "HISS": 0.03, "r²SCAN": 0.06}, "emitted_light_eV": {"HSE06": 0.13, "DD-r²SCAN": 0.59, "HISS": 0.37}, "its_width_at_0_K_eV": {"DD-r²SCAN": 0.47}, "absorbed_light_that_frees_the_carrier_eV": {"HSE06": 2.02, "DD-r²SCAN": 2.57, "HISS": 2.43, "r²SCAN": 1.23}, "no_cross_section": "No usable electron–phonon coupling was obtained."}, "agreement_between_methods": {"the_level_lies": {"in the gap's lower half": "HSE06, DD-r²SCAN, HISS and r²SCAN"}, "the_lower_barrier_on_the_curves_is": {"the hole's": "HSE06, DD-r²SCAN and HISS", "neither, within 0.05 eV or both too high": "r²SCAN"}, "the_electron's_capture_is": {"inverted": "HSE06, DD-r²SCAN, HISS and r²SCAN"}, "the_hole's_capture_is": {"inverted": "HSE06, DD-r²SCAN and HISS", "not inverted": "r²SCAN"}, "range_of_λ_among_the_hybrids_as_percent_of_its_mean": 9}, "atoms_in_HSE06": {"orbital_that_takes_the_carrier": "By Löwdin's projections at x = 0.5 and one k-point, which can make like atoms differ, it has 58% on Os1 (mostly d), 14% on O1 (mostly p) and 8% on O4 (mostly p), and 1% on the half of the atoms that is furthest from the defect.", "bonds_and_near_distances_that_change_most_Å_from_+3_to_+2": ["Ga1–O1 2.622 → 2.313", "In1–O4 2.384 → 2.278", "Ga3–O2 2.108 → 2.013", "O3–Ga2 2.100 → 2.011", "O4–Os1 1.894 → 1.978", "O1–Os1 1.761 → 1.838"], "columns": "atom | place at x = 0, in Å from the defect's middle | move to x = 1, in Å | moments at x = 0 and 1, in μB | Bader charges likewise", "nearest_atoms": ["Os1 | 0.00 0.00 0.00 | -0.05 -0.03 -0.04 | 1.22 0.68 | 2.55 2.27", "O1 | 1.52 0.89 -0.05 | 0.01 0.01 -0.21 | 0.15 -0.01 | -0.99 -1.10", "O2 | -1.53 0.92 -0.14 | -0.03 0.06 0.01 | 0.14 0.10 | -1.05 -1.12", "O3 | 0.03 -1.79 -0.12 | 0.04 -0.05 0.01 | 0.14 0.10 | -1.05 -1.12", "O4 | -0.04 -0.02 1.89 | 0.03 0.02 0.04 | 0.16 0.05 | -1.15 -1.22", "O5 | 0.07 0.04 -2.06 | -0.05 -0.03 -0.05 | 0.03 0.02 | -1.25 -1.25", "Ga1 | 1.65 0.96 -2.67 | -0.01 -0.01 0.10 | 0.01 0.00 | 1.97 1.97", "Ga2 | 1.77 -2.95 0.02 | -0.02 0.02 0.00 | 0.00 0.00 | 1.99 2.00", "Ga3 | -1.66 3.02 0.00 | 0.01 -0.03 0.01 | 0.00 0.00 | 1.99 2.00", "Zn1 | 1.68 3.03 0.12 | -0.01 -0.08 -0.02 | 0.00 0.00 | 1.37 1.37", "In1 | 1.72 0.99 3.14 | -0.03 -0.02 -0.05 | 0.01 0.00 | 1.99 1.98"]}, "curves_in_HSE06": {"columns": "x | Q in u½Å | the cell's energy in eV above its own minimum, of Os_Ga(+3) | of Os_Ga(+2). Brackets mark a point that the curve leaves out, as one charge's electrons are changing their state there or before it, and a dash one that wasn't obtained.", "points": ["-1.95 | -4.85 | 2.592 | –", "-1.43 | -3.54 | 1.396 | (3.286)", "-0.93 | -2.31 | 0.599 | (2.138)", "-0.45 | -1.12 | 0.141 | (1.249)", "0.00 | 0.00 | 0.000 | (0.684)", "0.25 | 0.62 | 0.043 | 0.394", "0.50 | 1.24 | 0.172 | 0.177", "0.75 | 1.87 | 0.386 | 0.045", "1.00 | 2.49 | 0.682 | 0.000", "1.44 | 3.59 | 1.405 | 0.147", "1.89 | 4.70 | (2.267) | 0.616", "2.32 | 5.77 | – | 1.429", "2.73 | 6.80 | – | 2.651"]}, "host_crystal": {"primitive_cell_Å": ["6.6346 0.0248 0.0275", "-1.6479 2.8543 0.0000", "1.6985 0.9806 8.6074"], "supercell_matrix": [[-2, -3, 1], [0, 3, -1], [-1, -3, -1]], "nearest_image_Å": 13.2, "means_over_directions_in_r²SCAN": {"optical_permittivity": 4.05, "static_permittivity": 11.9, "mean_longitudinal_optical_phonon_meV": 70}, "masses_of_one_band_and_valley_in_HSE06": {"electron": {"density_of_states": 0.25, "harmonic_mean": 0.25}, "hole": {"density_of_states": 2.1, "harmonic_mean": 1.7}}}, "notes_on_the_results": {"notes_with_values_in_HSE06_unless_they_name_another_method": ["In HSE06, DD-r²SCAN, HISS and r²SCAN the carrier changes its orbital on the defect between the minima. The curves keep to one orbital, so barriers beyond that change are less sure."]}, "run_times": ["HSE06 relaxation and search for lower electronic states in our DFT code, 3 runs (168 atoms): 29 to 71 s each on one H200.", "HSE06 in our DFT code: both charges' relaxations, the points of both curves, and the searches for lower electronic states (168 atoms): 333 s on one H200.", "HSE06 relaxation of the perfect supercell, and band edges in the primitive cell, in our DFT code (168 atoms): 20 s on one H200.", "HSE06 electron–phonon couplings with the band edges in our DFT code (168 atoms): 191 s on one H200.", "DD-r²SCAN in our DFT code: both charges' relaxations, the points of both curves, and the searches for lower electronic states (168 atoms): 519 s on one H200.", "DD-r²SCAN relaxation of the perfect supercell, and band edges in the primitive cell, in our DFT code (168 atoms): 27 s on one H200.", "HISS in our DFT code: both charges' relaxations, the points of both curves, and the searches for lower electronic states (168 atoms): 668 s on one H200.", "HISS relaxation of the perfect supercell, and band edges in the primitive cell, in our DFT code (168 atoms): 41 s on one H200.", "r²SCAN in our DFT code: both charges' relaxations, the points of both curves, and the searches for lower electronic states (168 atoms): 1,046 s on 32 vCPUs (AMD EPYC).", "r²SCAN relaxation of the perfect supercell, and band edges in the primitive cell, in our DFT code (168 atoms): 18 s on 32 vCPUs (AMD EPYC)."]}